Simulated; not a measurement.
{"material": "amorphous Hf₀.₅Zr₀.₅O₁.₇₁N₀.₁₉ on Si", "family": "amorphous insulators on silicon, germanium and other cubic channels", "design": {"channel": "Si", "host": "Hf", "guest": "Zr", "share": 0.5, "nitrogen": 0.1}, "what": "one periodic stack of amorphous Hf₀.₅Zr₀.₅O₁.₇₁N₀.₁₉ and Si(001), with two interfaces", "formula": "Hf19Zr19N8O80Si88", "method": "A stack is periodic, with two abrupt interfaces on Si(001), and has no native oxide, interlayer, hydrogen or fixed charge. The insulator has just enough extra anions to take the electrons of the faces' cut bonds. The insulator was melted and quenched between the faces by the learned potential PET-MAD, with every mass set to 25 u, under restraints that keep the channel whole, its back bonds free of anions, the anions apart and the film unpolarised. Then r²SCAN relaxed it for up to about eight steps at one k-point, with the channel's inner planes held, and lined up the two sides by the potentials at their atoms. The insulator's edges are medians over 6 cells of the glass alone, which PET-MAD quenched and r²SCAN relaxed. They are from PBE0 with 1/ε∞ of exact exchange, in one snapshot of PET-MAD's zero-point and 300 K vibrations. The channel's edges are HSE06's at r²SCAN's lattice, with the valence edge raised as spin–orbit coupling raises r²SCAN's. The code is our DFT code, but for the channel's lattice and spin–orbit shift and the glass's ε∞, which are VASP's.", "check_against_measurements": {"summary": "This method failed its check, against internal photoemission from one group on 12 channels and photoemission from seven groups on silicon. Between channels, a change in the insulator's conduction edge over the channel's valence edge was 0.68 eV off (root mean square), where 0.5 was allowed and predicting no change gives 0.70. A change of insulator was 0.69 eV off for electrons, against 0.64, and 0.87 for holes, against 0.92. Without silica, both were about twice as far off as predicting no change. Against internal photoemission, the conduction edges of insulators other than silica lay 0.5 eV too low on silicon, on average, and 0.5 eV too high on germanium. Barriers for holes were 0.7 eV too high on average, and Al₂O₃'s and HfO₂'s on silicon 0.9 to 2.3 eV too high. Nine of the alloy channels weren't compared, SiGe among them. The channel's gap, which the barrier for electrons subtracts, is unchecked, as are the density, the permittivity and the bonds.", "properties": {}}, "caveats": ["The potential feels no long-range field, and it sets where the ions near the interface end up, and so the interface's dipole. Melting eight pairs again in r²SCAN moved their mean barriers by up to 0.7 eV, and the standard errors leave that out.", "A stack has a gap if r²SCAN gives it over 0.3 eV at its one k-point. The others are averaged in, and the mean is unsound if they are the majority.", "By our own rule, a cell is partly crystallised if its cations' strongest Bragg peak is over half a perfect crystal's. Glassy ones have 0.15 to 0.4 of it, and some lie between.", "The hybrid's gaps of these glasses can miss those of real films by about 2 eV either way. Silica's is 9.9 eV against a measured 8.9 (Afanas'ev and Stesmans, 2000)."], "against_photoemission": "This very pair wasn't compared. In the check's Al₂Hf₂O₇ on Si, the insulator's conduction edge over the channel's valence edge is 0.76 eV below one group's measured value, and the barrier for holes is 1.77 eV above one group's measured value. In the check's HfO₂ on Si, the insulator's conduction edge over the channel's valence edge is 0.65 eV below the median of 3 series of measurements (whose values span 0.1 eV), and the barrier for holes is 1.12 eV above the median of 6 series of measurements (whose values span 0.6 eV). In the check's Hf₀.₇Si₀.₃O₂ on Si, the insulator's conduction edge over the channel's valence edge is 0.37 eV below the median of 2 series of measurements (whose values span 0.5 eV), and the barrier for holes is 1.20 eV above the median of 2 series of measurements (whose values span 0.6 eV). In the check's Hf₀.₉Si₀.₁O₂ on Si, the insulator's conduction edge over the channel's valence edge is 0.25 eV below one group's measured value, and the barrier for holes is 0.63 eV above one group's measured value. In the check's ZrO₂ on Si, the insulator's conduction edge over the channel's valence edge is 0.57 eV below the median of 3 series of measurements (whose values span 1.0 eV), and the barrier for holes is 0.30 eV above the median of 3 series of measurements (whose values span 0.6 eV). Nitrogen moves the valence edge, and this design may miss by another amount.", "this_stack": {"electron_barrier_ev": 1.13, "hole_barrier_ev": 2.633, "r2scan_gap_at_one_k_point_ev": 1.178}, "mean_of_all_stacks": {"electron_barrier_ev": 0.899, "hole_barrier_ev": 2.864, "percent_with_a_gap": 100.0}, "partly_crystallised": false, "strongest_bragg_peak_of_the_cations": 0.288, "mean_atom_of_the_channel_faces": {"bonds_to_insulator_anions": 2.0, "bonds_to_insulator_cations": 0.062, "bonds_along_the_face": 0.0, "share_with_under_four_bonds": 0.0}, "largest_force_left_ev_angstrom": 0.079, "quench_ps": 13.8, "structure_from_learned_potential": {"lattice_angstrom": [[10.88, 0.0, 0.0], [0.0, 10.88, 0.0], [0.0, 0.0, 29.786]], "sites_fractional": [["Si", 0.0331, 0.0389, 0.4696], ["Si", 0.2431, 0.2452, 0.4483], ["Si", 0.0158, 0.5314, 0.457], ["Si", 0.2373, 0.7244, 0.4649], ["Si", 0.5145, 0.0287, 0.4461], ["Si", 0.7277, 0.2224, 0.4652], ["Si", 0.5295, 0.5222, 0.455], ["Si", 0.735, 0.7429, 0.452], ["Si", 0.1191, 0.3852, 0.4109], ["Si", 0.377, 0.1361, 0.4022], ["Si", 0.1306, 0.8811, 0.4211], ["Si", 0.376, 0.6261, 0.4134], ["Si", 0.6372, 0.3732, 0.4147], ["Si", 0.8825, 0.1277, 0.4186], ["Si", 0.6258, 0.88, 0.407], ["Si", 0.8792, 0.6338, 0.4092], ["Si", 0.9972, 0.2517, 0.3673], ["Si", 0.2479, 0.9966, 0.3664], ["Si", 0.0073, 0.7617, 0.3676], ["Si", 0.2526, 0.502, 0.3659], ["Si", 0.5095, 0.2618, 0.3636], ["Si", 0.7599, 0.0053, 0.3666], ["Si", 0.4976, 0.7508, 0.3651], ["Si", 0.7552, 0.5007, 0.3662], ["Si", 0.125, 0.125, 0.3196], ["Si", 0.375, 0.375, 0.3196], ["Si", 0.125, 0.625, 0.3196], ["Si", 0.375, 0.875, 0.3196], ["Si", 0.625, 0.125, 0.3196], ["Si", 0.875, 0.375, 0.3196], ["Si", 0.625, 0.625, 0.3196], ["Si", 0.875, 0.875, 0.3196], ["Si", 0.0, 0.0, 0.2739], ["Si", 0.25, 0.25, 0.2739], ["Si", 0.0, 0.5, 0.2739], ["Si", 0.25, 0.75, 0.2739], ["Si", 0.5, 0.0, 0.2739], ["Si", 0.75, 0.25, 0.2739], ["Si", 0.5, 0.5, 0.2739], ["Si", 0.75, 0.75, 0.2739], ["Si", 0.125, 0.375, 0.2283], ["Si", 0.375, 0.125, 0.2283], ["Si", 0.125, 0.875, 0.2283], ["Si", 0.375, 0.625, 0.2283], ["Si", 0.625, 0.375, 0.2283], ["Si", 0.875, 0.125, 0.2283], ["Si", 0.625, 0.875, 0.2283], ["Si", 0.875, 0.625, 0.2283], ["Si", 0.0, 0.25, 0.1826], ["Si", 0.25, 0.0, 0.1826], ["Si", 0.0, 0.75, 0.1826], ["Si", 0.25, 0.5, 0.1826], ["Si", 0.5, 0.25, 0.1826], ["Si", 0.75, 0.0, 0.1826], ["Si", 0.5, 0.75, 0.1826], ["Si", 0.75, 0.5, 0.1826], ["Si", 0.125, 0.125, 0.137], ["Si", 0.375, 0.375, 0.137], ["Si", 0.125, 0.625, 0.137], ["Si", 0.375, 0.875, 0.137], ["Si", 0.625, 0.125, 0.137], ["Si", 0.875, 0.375, 0.137], ["Si", 0.625, 0.625, 0.137], ["Si", 0.875, 0.875, 0.137], ["Si", 0.0013, 0.9934, 0.0902], ["Si", 0.2557, 0.2481, 0.091], ["Si", 0.0063, 0.4904, 0.0904], ["Si", 0.2502, 0.7462, 0.0925], ["Si", 0.5055, 0.9952, 0.0912], ["Si", 0.7599, 0.2422, 0.0907], ["Si", 0.5019, 0.4968, 0.0894], ["Si", 0.7522, 0.7477, 0.0883], ["Si", 0.1279, 0.3584, 0.0419], ["Si", 0.3801, 0.1198, 0.0468], ["Si", 0.1272, 0.8657, 0.0455], ["Si", 0.3689, 0.6227, 0.045], ["Si", 0.6328, 0.3648, 0.0468], ["Si", 0.8869, 0.1184, 0.0411], ["Si", 0.6207, 0.8697, 0.0411], ["Si", 0.8833, 0.6154, 0.0454], ["Si", 0.0564, 0.191, 0.9937], ["Si", 0.2568, 0.9909, 0.0024], ["Si", 0.0236, 0.7204, 0.9981], ["Si", 0.2281, 0.5099, 0.9993], ["Si", 0.5235, 0.2253, 0.0008], ["Si", 0.731, 0.02, 0.9983], ["Si", 0.4538, 0.7769, 0.9986], ["Si", 0.766, 0.4796, 0.0018], ["O", 0.7981, 0.1526, 0.7757], ["O", 0.9352, 0.4774, 0.4983], ["O", 0.2886, 0.2121, 0.8781], ["O", 0.9461, 0.597, 0.7709], ["Zr", 0.5713, 0.621, 0.5449], ["Hf", 0.4464, 0.4555, 0.6491], ["O", 0.9158, 0.2657, 0.6849], ["O", 0.2931, 0.9619, 0.7857], ["Zr", 0.8923, 0.4857, 0.5633], ["O", 0.0842, 0.6637, 0.8441], ["N", 0.9845, 0.0289, 0.5242], ["Zr", 0.8932, 0.0856, 0.6735], ["O", 0.0317, 0.956, 0.8804], ["Zr", 0.8792, 0.8691, 0.9032], ["O", 0.5647, 0.8044, 0.5406], ["O", 0.2419, 0.7548, 0.8953], ["Zr", 0.6891, 0.638, 0.6425], ["Hf", 0.2806, 0.1681, 0.5404], ["Hf", 0.576, 0.9364, 0.6625], ["Zr", 0.1478, 0.9981, 0.7363], ["O", 0.8749, 0.7653, 0.8476], ["N", 0.4806, 0.7066, 0.9488], ["O", 0.7691, 0.8601, 0.772], ["N", 0.161, 0.0839, 0.9703], ["N", 0.5949, 0.4953, 0.6851], ["O", 0.2326, 0.9888, 0.5527], ["O", 0.5334, 0.1004, 0.6399], ["O", 0.2644, 0.9795, 0.8696], ["Zr", 0.1653, 0.5875, 0.8988], ["Hf", 0.9541, 0.2357, 0.7968], ["O", 0.7263, 0.0287, 0.5664], ["O", 0.4961, 0.7774, 0.6884], ["O", 0.4309, 0.8887, 0.6117], ["O", 0.8492, 0.385, 0.8229], ["O", 0.571, 0.3449, 0.6144], ["N", 0.0002, 0.0796, 0.6165], ["O", 0.7668, 0.2518, 0.5181], ["Hf", 0.8989, 0.3482, 0.9076], ["O", 0.0762, 0.1063, 0.7818], ["O", 0.5223, 0.46, 0.8798], ["N", 0.743, 0.6221, 0.569], ["O", 0.6149, 0.1219, 0.47], ["O", 0.9649, 0.3128, 0.5821], ["O", 0.2656, 0.4548, 0.9487], ["Hf", 0.3993, 0.8974, 0.542], ["O", 0.4694, 0.2842, 0.9546], ["Zr", 0.652, 0.0864, 0.8985], ["Hf", 0.4193, 0.5695, 0.8141], ["Hf", 0.6137, 0.6145, 0.9142], ["O", 0.0942, 0.4305, 0.664], ["O", 0.9642, 0.7732, 0.952], ["O", 0.7292, 0.6246, 0.81], ["O", 0.8191, 0.4839, 0.6362], ["O", 0.4954, 0.4861, 0.5067], ["Zr", 0.1107, 0.6145, 0.6371], ["O", 0.7325, 0.0125, 0.6944], ["O", 0.4241, 0.965, 0.4818], ["O", 0.0672, 0.3573, 0.7598], ["O", 0.1547, 0.1389, 0.4758], ["Zr", 0.2622, 0.3212, 0.7445], ["O", 0.6329, 0.6351, 0.4696], ["O", 0.7664, 0.1978, 0.624], ["O", 0.0063, 0.2226, 0.8616], ["O", 0.8526, 0.3933, 0.9706], ["Hf", 0.6638, 0.5601, 0.7481], ["O", 0.3486, 0.3428, 0.6862], ["O", 0.3035, 0.7584, 0.5132], ["Hf", 0.6638, 0.3683, 0.8451], ["Zr", 0.0998, 0.2583, 0.638], ["Hf", 0.4008, 0.8381, 0.9102], ["Zr", 0.3755, 0.3578, 0.9043], ["O", 0.6248, 0.1226, 0.9786], ["O", 0.5696, 0.4441, 0.7929], ["O", 0.5483, 0.205, 0.8513], ["O", 0.9822, 0.9433, 0.7044], ["O", 0.2937, 0.4991, 0.8637], ["O", 0.3153, 0.2923, 0.493], ["O", 0.3191, 0.475, 0.7706], ["Zr", 0.5961, 0.1707, 0.5873], ["O", 0.7583, 0.6817, 0.7069], ["O", 0.5218, 0.9884, 0.726], ["O", 0.3476, 0.2029, 0.7832], ["O", 0.3153, 0.7302, 0.8029], ["O", 0.791, 0.4231, 0.728], ["O", 0.6731, 0.5642, 0.9737], ["Zr", 0.9285, 0.7672, 0.7357], ["O", 0.1726, 0.7962, 0.618], ["O", 0.6914, 0.8225, 0.6273], ["O", 0.5242, 0.6798, 0.7688], ["O", 0.2353, 0.2589, 0.5936], ["Hf", 0.3381, 0.7764, 0.6513], ["O", 0.0713, 0.8429, 0.7743], ["Zr", 0.9705, 0.4731, 0.7174], ["O", 0.5126, 0.7117, 0.8597], ["Hf", 0.6833, 0.0138, 0.7626], ["O", 0.1253, 0.6251, 0.4745], ["O", 0.794, 0.8099, 0.495], ["O", 0.9265, 0.8229, 0.5847], ["Hf", 0.0674, 0.9323, 0.5813], ["O", 0.0174, 0.2362, 0.9427], ["O", 0.4935, 0.9955, 0.8924], ["Hf", 0.8816, 0.1504, 0.5629], ["Zr", 0.1274, 0.1071, 0.898], ["O", 0.744, 0.975, 0.8588], ["O", 0.7596, 0.4956, 0.8868], ["O", 0.0048, 0.4924, 0.8908], ["Hf", 0.904, 0.5825, 0.837], ["O", 0.7803, 0.9901, 0.9467], ["O", 0.4476, 0.1074, 0.5524], ["O", 0.1271, 0.6151, 0.9771], ["O", 0.2783, 0.8647, 0.7061], ["Hf", 0.6765, 0.7955, 0.8331], ["Zr", 0.3914, 0.0852, 0.8327], ["Hf", 0.7612, 0.8405, 0.5603], ["O", 0.5444, 0.9345, 0.8056], ["Hf", 0.7332, 0.352, 0.6654], ["O", 0.153, 0.155, 0.6933], ["Zr", 0.4242, 0.8394, 0.7549], ["Zr", 0.176, 0.8304, 0.8308], ["N", 0.0058, 0.6523, 0.6893], ["O", 0.5132, 0.6092, 0.6092], ["O", 0.71, 0.7656, 0.9023], ["O", 0.0348, 0.5741, 0.5793], ["O", 0.2996, 0.5928, 0.6507], ["O", 0.7483, 0.2466, 0.8925], ["N", 0.3573, 0.8931, 0.9762]]}, "structure_after_r2scan": {"lattice_angstrom": [[10.88, 0.0, 0.0], [0.0, 10.88, 0.0], [0.0, 0.0, 29.786]], "sites_fractional": [["Si", 0.025, 0.0384, 0.4689], ["Si", 0.238, 0.2442, 0.4487], ["Si", 0.0119, 0.5314, 0.4566], ["Si", 0.2335, 0.7222, 0.4642], ["Si", 0.511, 0.0292, 0.4462], ["Si", 0.7227, 0.2244, 0.4629], ["Si", 0.5258, 0.5224, 0.454], ["Si", 0.7296, 0.743, 0.4515], ["Si", 0.116, 0.3845, 0.4113], ["Si", 0.3731, 0.1363, 0.4028], ["Si", 0.127, 0.8804, 0.4218], ["Si", 0.3726, 0.6259, 0.413], ["Si", 0.6335, 0.3746, 0.4137], ["Si", 0.8783, 0.1279, 0.4177], ["Si", 0.6221, 0.8808, 0.407], ["Si", 0.876, 0.6347, 0.4093], ["Si", 0.9961, 0.2509, 0.3667], ["Si", 0.246, 0.9955, 0.3664], ["Si", 0.0062, 0.7606, 0.3673], ["Si", 0.2507, 0.5004, 0.3656], ["Si", 0.507, 0.2599, 0.3634], ["Si", 0.7573, 0.004, 0.3661], ["Si", 0.4962, 0.75, 0.3648], ["Si", 0.7542, 0.5007, 0.3657], ["Si", 0.125, 0.125, 0.3196], ["Si", 0.375, 0.375, 0.3196], ["Si", 0.125, 0.625, 0.3196], ["Si", 0.375, 0.875, 0.3196], ["Si", 0.625, 0.125, 0.3196], ["Si", 0.875, 0.375, 0.3196], ["Si", 0.625, 0.625, 0.3196], ["Si", 0.875, 0.875, 0.3196], ["Si", 0.0, 0.0, 0.2739], ["Si", 0.25, 0.25, 0.2739], ["Si", 0.0, 0.5, 0.2739], ["Si", 0.25, 0.75, 0.2739], ["Si", 0.5, 0.0, 0.2739], ["Si", 0.75, 0.25, 0.2739], ["Si", 0.5, 0.5, 0.2739], ["Si", 0.75, 0.75, 0.2739], ["Si", 0.125, 0.375, 0.2283], ["Si", 0.375, 0.125, 0.2283], ["Si", 0.125, 0.875, 0.2283], ["Si", 0.375, 0.625, 0.2283], ["Si", 0.625, 0.375, 0.2283], ["Si", 0.875, 0.125, 0.2283], ["Si", 0.625, 0.875, 0.2283], ["Si", 0.875, 0.625, 0.2283], ["Si", 0.0, 0.25, 0.1826], ["Si", 0.25, 0.0, 0.1826], ["Si", 0.0, 0.75, 0.1826], ["Si", 0.25, 0.5, 0.1826], ["Si", 0.5, 0.25, 0.1826], ["Si", 0.75, 0.0, 0.1826], ["Si", 0.5, 0.75, 0.1826], ["Si", 0.75, 0.5, 0.1826], ["Si", 0.125, 0.125, 0.137], ["Si", 0.375, 0.375, 0.137], ["Si", 0.125, 0.625, 0.137], ["Si", 0.375, 0.875, 0.137], ["Si", 0.625, 0.125, 0.137], ["Si", 0.875, 0.375, 0.137], ["Si", 0.625, 0.625, 0.137], ["Si", 0.875, 0.875, 0.137], ["Si", 0.9982, 0.9958, 0.0904], ["Si", 0.253, 0.2509, 0.0914], ["Si", 0.0035, 0.4933, 0.0907], ["Si", 0.2471, 0.7482, 0.0925], ["Si", 0.5033, 0.9975, 0.0915], ["Si", 0.7565, 0.2452, 0.0907], ["Si", 0.4998, 0.4988, 0.0898], ["Si", 0.7496, 0.7503, 0.0889], ["Si", 0.1237, 0.3614, 0.0422], ["Si", 0.3755, 0.1217, 0.0476], ["Si", 0.1226, 0.8688, 0.0455], ["Si", 0.367, 0.6253, 0.0451], ["Si", 0.6285, 0.3679, 0.0465], ["Si", 0.8822, 0.1212, 0.0412], ["Si", 0.6174, 0.8717, 0.041], ["Si", 0.8792, 0.6191, 0.046], ["Si", 0.0491, 0.1963, 0.9942], ["Si", 0.2512, 0.9957, 0.0031], ["Si", 0.0163, 0.7255, 0.9986], ["Si", 0.2221, 0.5156, 0.0007], ["Si", 0.5168, 0.2272, 0.0021], ["Si", 0.7254, 0.0234, 0.9988], ["Si", 0.4485, 0.782, 0.9992], ["Si", 0.7618, 0.485, 0.0025], ["O", 0.7899, 0.1559, 0.7755], ["O", 0.9292, 0.4798, 0.498], ["O", 0.2778, 0.2191, 0.8798], ["O", 0.9373, 0.5958, 0.7711], ["Zr", 0.5578, 0.6222, 0.5444], ["Hf", 0.4284, 0.4589, 0.6497], ["O", 0.8949, 0.275, 0.6838], ["O", 0.2838, 0.9748, 0.7859], ["Zr", 0.8781, 0.486, 0.562], ["O", 0.0742, 0.6725, 0.8462], ["N", 0.973, 0.0316, 0.5234], ["Zr", 0.8914, 0.0883, 0.6756], ["O", 0.025, 0.9588, 0.8803], ["Zr", 0.8699, 0.8725, 0.903], ["O", 0.5556, 0.8064, 0.5414], ["O", 0.2333, 0.7617, 0.8965], ["Zr", 0.6744, 0.6391, 0.6422], ["Hf", 0.2641, 0.1643, 0.5404], ["Hf", 0.5667, 0.9379, 0.6626], ["Zr", 0.1312, 0.997, 0.7368], ["O", 0.8657, 0.7709, 0.8464], ["N", 0.4746, 0.7134, 0.9492], ["O", 0.7578, 0.8641, 0.7714], ["N", 0.1538, 0.0895, 0.9714], ["N", 0.5765, 0.497, 0.686], ["O", 0.219, 0.9841, 0.5518], ["O", 0.5218, 0.1005, 0.6402], ["O", 0.2555, 0.9873, 0.8706], ["Zr", 0.157, 0.5942, 0.9004], ["Hf", 0.9441, 0.2389, 0.7975], ["O", 0.7116, 0.0315, 0.5654], ["O", 0.4811, 0.7836, 0.6894], ["O", 0.4187, 0.8893, 0.6122], ["O", 0.8384, 0.3868, 0.8238], ["O", 0.5466, 0.3448, 0.6154], ["N", 0.9795, 0.0797, 0.6151], ["O", 0.7631, 0.2579, 0.5153], ["Hf", 0.8908, 0.3536, 0.9074], ["O", 0.0656, 0.1095, 0.7828], ["O", 0.5213, 0.459, 0.8864], ["N", 0.7292, 0.6243, 0.5692], ["O", 0.6109, 0.1235, 0.4699], ["O", 0.9518, 0.3139, 0.582], ["O", 0.2603, 0.4628, 0.9499], ["Hf", 0.3898, 0.8988, 0.5419], ["O", 0.4565, 0.2835, 0.9564], ["Zr", 0.6436, 0.0918, 0.8991], ["Hf", 0.4052, 0.5852, 0.8149], ["Hf", 0.6075, 0.6193, 0.9159], ["O", 0.0791, 0.4349, 0.6637], ["O", 0.9572, 0.776, 0.9518], ["O", 0.7213, 0.6298, 0.8089], ["O", 0.7993, 0.4837, 0.6361], ["O", 0.4917, 0.4842, 0.5056], ["Zr", 0.0949, 0.6193, 0.6369], ["O", 0.7242, 0.0186, 0.694], ["O", 0.4217, 0.965, 0.4823], ["O", 0.0533, 0.3602, 0.7594], ["O", 0.1476, 0.1375, 0.4756], ["Zr", 0.2484, 0.3393, 0.7477], ["O", 0.6267, 0.6366, 0.4692], ["O", 0.7492, 0.2081, 0.6208], ["O", 0.995, 0.2253, 0.8622], ["O", 0.8482, 0.4014, 0.9703], ["Hf", 0.6463, 0.5645, 0.7483], ["O", 0.3268, 0.3481, 0.6878], ["O", 0.3006, 0.7558, 0.5124], ["Hf", 0.6531, 0.3745, 0.8465], ["Zr", 0.078, 0.2637, 0.6358], ["Hf", 0.3926, 0.8443, 0.9108], ["Zr", 0.3685, 0.3635, 0.9063], ["O", 0.618, 0.1253, 0.9794], ["O", 0.5524, 0.4556, 0.7964], ["O", 0.539, 0.2104, 0.8512], ["O", 0.9664, 0.9377, 0.7059], ["O", 0.2903, 0.5083, 0.8654], ["O", 0.3062, 0.2901, 0.4944], ["O", 0.3025, 0.4954, 0.7704], ["Zr", 0.5794, 0.1735, 0.5874], ["O", 0.742, 0.683, 0.7074], ["O", 0.5125, 0.9951, 0.7258], ["O", 0.3335, 0.2205, 0.7864], ["O", 0.3048, 0.7444, 0.8048], ["O", 0.7722, 0.4257, 0.7289], ["O", 0.6699, 0.5725, 0.9749], ["Zr", 0.9145, 0.7669, 0.737], ["O", 0.157, 0.8006, 0.6195], ["O", 0.6805, 0.8239, 0.6275], ["O", 0.5122, 0.6895, 0.7693], ["O", 0.2174, 0.2539, 0.5938], ["Hf", 0.3227, 0.7826, 0.6524], ["O", 0.0612, 0.8455, 0.7753], ["Zr", 0.9515, 0.4736, 0.7162], ["O", 0.5048, 0.7134, 0.8603], ["Hf", 0.6743, 0.0185, 0.7619], ["O", 0.1221, 0.6231, 0.475], ["O", 0.7857, 0.8099, 0.4952], ["O", 0.9144, 0.8222, 0.5834], ["Hf", 0.052, 0.9343, 0.5807], ["O", 0.0084, 0.2404, 0.9432], ["O", 0.4852, 0.0014, 0.8927], ["Hf", 0.8647, 0.1522, 0.5613], ["Zr", 0.1183, 0.1132, 0.8993], ["O", 0.7363, 0.9804, 0.8594], ["O", 0.7559, 0.5049, 0.8862], ["O", 0.0012, 0.4934, 0.8894], ["Hf", 0.8956, 0.5872, 0.8372], ["O", 0.7733, 0.9932, 0.9469], ["O", 0.431, 0.1046, 0.5532], ["O", 0.121, 0.6207, 0.9783], ["O", 0.2641, 0.8727, 0.7071], ["Hf", 0.667, 0.7996, 0.8326], ["Zr", 0.3789, 0.0963, 0.8335], ["Hf", 0.7479, 0.843, 0.5596], ["O", 0.5368, 0.9387, 0.8055], ["Hf", 0.7143, 0.3526, 0.6655], ["O", 0.1052, 0.1438, 0.6902], ["Zr", 0.4124, 0.8506, 0.7555], ["Zr", 0.1611, 0.8408, 0.8332], ["N", 0.987, 0.6538, 0.689], ["O", 0.5004, 0.6087, 0.6091], ["O", 0.7027, 0.7704, 0.9016], ["O", 0.0184, 0.574, 0.58], ["O", 0.2846, 0.599, 0.6511], ["O", 0.7369, 0.2542, 0.8941], ["N", 0.3524, 0.8979, 0.9769]]}, "definitions": "The barrier for holes is the channel's valence edge less the insulator's, and that for electrons is the insulator's conduction edge less the channel's. By our own rule, the glass's valence edge passes over one filled level for every 20 anions, which in oxides usually puts it 0.2 to 0.7 eV under the highest, and with nitrogen can put it further. Its conduction edge passes over up to as many empty levels that are spread over fewer than ten atoms.", "run_times": ["r²SCAN and HSE06 on the channel's crystal in our DFT code (8 atoms): 26 s on 16 vCPUs (Intel Xeon).", "melt, quench and vibrations of the glass with PET-MAD, 6 runs (99 atoms): 913 to 2,389 s each on 4 vCPUs (AMD EPYC, Intel Xeon).", "r²SCAN relaxation of the glass in our DFT code, 6 runs (99 atoms): 178 to 610 s each on 16 vCPUs (Intel Xeon).", "levels of the glass in our DFT code, once with HSE06 and twice with dielectric-dependent PBE0, 6 runs (99 atoms): 324 to 1,142 s each on 16 vCPUs (AMD EPYC, Intel Xeon).", "melt and quench of the insulator on the channel with PET-MAD, 10 runs (214 atoms): 568 to 1,308 s each on 16 vCPUs (AMD EPYC, Intel Xeon).", "r²SCAN relaxation of the stack in our DFT code, 10 runs (214 atoms): 130 to 380 s each on 16 vCPUs (AMD EPYC, Intel Xeon)."]}